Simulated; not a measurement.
{"material": "amorphous C₅₈H₃₀Si₁₂ at 2.226 g/cm³", "family": "covalent amorphous films", "design": {"base": "C", "second": "Si", "second_percent": 12, "third": "H", "third_percent": 30, "fourth": null, "fourth_percent": 0, "packing": 87}, "nominal_atomic_percent": {"C": 58.0, "H": 30.0, "Si": 12.0}, "method": "Learned potentials (NEPs) cooled 6 melts of about 127 atoms (starting temperature 4000 K) at 8.8 to 35 K/ps, at the design's density. Of several coolings of each, the amorphous one of lowest energy was annealed by the learned potential PET-MAD. The amorphous ones were 5 from NEP89. r²SCAN+rVV10 then relaxed each glass's atoms at 0 K. Springs hindered gas molecules from forming while it was hot, and where there is Si they also hinder any O from bonding to C or H. The density is an input. So fast a quench leaves far more dangling bonds than a real film has, and the composition may really crystallise or unmix. VASP then calculated the cells in r²SCAN+rVV10 at one k-point, without spin. A learned potential proposes how the ions follow a strain or a field, and directions in which it slides are pinned. That can leave one cell's modulus a fifth too high. The moduli are Voigt's averages, an upper bound. Neighbours are counted within 0.4 Å of the sum of their covalent radii but not across four-membered rings, and their means are over the atoms other than hydrogen. The mean bond length averages each kind of bond's median, and leaves out bonds to hydrogen. The formation energy is from the elements' crystals and molecules, with no correction. The electrons' responses are plain r²SCAN's. The spectrum is of independent electrons on a finer mesh, with the empty bands raised by HSE06's shift. The index is at 633 nm, from ε∞ in a finite field, with that spectrum's dispersion.", "check_against_measurements": {"summary": "Against measurements on deposited films, at their measured densities, this method's mean error, and its root-mean-square error in a change, were: Young's modulus 15% high and 31% (9 cases, and 4 with no value); index 31% high and 76% (10 cases, and 7 with no value); dielectric constant κ 4% low and 23% (13 cases, and 1 with no value). Over amorphous materials of all sorts, they were 1% high and 2% for 50 bond lengths, and 1% high and 13% for 53 coordination numbers. The index did no better than predicting no change. No formation energy or thermal conductivity was compared.", "properties": {"Young's modulus": {"bar": "missed, with an error in a change of 31%, against a bar of 22% and 143% for predicting no change", "least_change_taken_as_resolved": "37%"}, "dielectric constant κ": {"bar": "missed, with an error in a change of 23%, against a bar of 15% and 40% for predicting no change", "least_change_taken_as_resolved": "27%"}, "mean bond length": {"bar": "missed, with an error in a change of 2.7% among films, against a bar of 2% and 22% for predicting no change", "least_change_taken_as_resolved": "4%"}, "mean coordination number": {"bar": "missed, with an error in a change of 13% (15% among films), against a bar of 10% and 69% for predicting no change", "least_change_taken_as_resolved": "17%"}}, "failed": {"refractive index": "an error in a change of 76%, against a bar of 3.5% and 18% for predicting no change"}}, "caution": "Some of these results are doubtful; see the notes after them.", "density_g_per_cm3": {"mean": 2.226, "standard_error": 0.0, "cells": 5}, "youngs_modulus_gpa": {"mean": 168.001, "standard_error": 2.227, "cells": 5}, "mean_coordination": {"mean": 3.512, "standard_error": 0.013, "cells": 5}, "mean_bond_length_angstrom": {"mean": 1.647, "standard_error": 0.002, "cells": 5}, "formation_energy_ev_per_atom": {"mean": 0.254, "standard_error": 0.01, "cells": 5}, "pressure_gpa": {"mean": 6.722, "standard_error": 0.519, "cells": 5}, "neighbours": {"C": {"C": {"number": 2.381, "median_distance_angstrom": 1.457}, "H": {"number": 0.493, "median_distance_angstrom": 1.091}, "Si": {"number": 0.531, "median_distance_angstrom": 1.89}}, "H": {"C": {"number": 0.953, "median_distance_angstrom": 1.091}, "Si": {"number": 0.047, "median_distance_angstrom": 1.473}}, "Si": {"C": {"number": 2.566, "median_distance_angstrom": 1.89}, "H": {"number": 0.118, "median_distance_angstrom": 1.473}, "Si": {"number": 1.342, "median_distance_angstrom": 2.344}}}, "notes_on_the_results": {"remarks": ["1 of the 6 melts ended with crystallites or stacked layers, and is left out.", "Cell 1 gave no response to a field. Its gap in r²SCAN is under 0.25 eV, which is too narrow for a finite field.", "Cell 2 gave no response to a field. The electrons didn't reach self-consistency.", "Cell 3 gave no response to a field. Its Born charges missed their sum rule by over 0.1 e an atom, as a stalled run's can, and it is left out.", "Cell 4 gave no response to a field. The electrons didn't reach self-consistency.", "HSE06's highest filled and lowest empty levels at Γ, which may be a defect's, lie 0.50, 0.23, 0.84, 0.60 eV apart in the cells. It puts the six levels on each side of the gap 0.51 eV further apart, on average, than r²SCAN does."]}, "run_times": ["melt and quenches on learned NEPs in LAMMPS, and an anneal on PET-MAD-S 1.6, 6 runs (126 to 128 atoms): 8,132 to 8,397 s each on 4 vCPUs (AMD EPYC).", "r²SCAN+rVV10 relaxation in VASP, 5 runs (126 to 128 atoms): 323 to 720 s each on 16 vCPUs (AMD EPYC).", "r²SCAN response to a field in VASP, with no result, 3 runs: 58 to 3,352 s each on 16 vCPUs (AMD EPYC).", "r²SCAN+rVV10 elastic constants in VASP, 5 runs (126 to 128 atoms): 532 to 1,228 s each on 16 vCPUs (AMD EPYC, Intel Xeon).", "HSE06 levels in VASP, 4 runs (126 to 128 atoms): 64 to 160 s each on 16 vCPUs (AMD EPYC, Intel Xeon).", "r²SCAN optical spectrum in VASP, 4 runs (126 to 128 atoms): 155 to 453 s each on 16 vCPUs (AMD EPYC, Intel Xeon).", "r²SCAN response to a field in VASP (126 atoms): 4,326 s on 16 vCPUs (AMD EPYC).", "a step, with no result: 8,728 s on 16 vCPUs (AMD EPYC)."]}